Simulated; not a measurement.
{"formula": "NH6AsO4", "space_group": "I-42d", "property": "the electronic and static permittivities, Born charges and optical vibrations at Γ", "method": {"name": "the dielectric response, starting from the crystal as relaxed in r²SCANh", "program": "our DFT code", "run_in": "r²SCANh", "as_run": ["Our DFT code calculated the response to a field and the vibrations at Γ by perturbation theory in r²SCANh, for the relaxed crystal. The force constants come from a coarser k-mesh than usual, and are corrected by the change that r²SCAN shows between the two."], "by_quantity": ["birefringence: r²SCANh, of the electrons alone, at long wavelengths; in size", "refractive index: r²SCANh, of the electrons alone, at long wavelengths"], "in_general": "Perturbation theory gives the electronic permittivity and, except in most magnets, the Born charges. Where it can't take the ground state's functional, another stands in. Harmonic vibrations give the ions' part. Against measurements, r²SCAN's electronic permittivity was typically 5% off (HSE06's 2%), at worst 31% high or 66% low, and the top frequency 3%. Across 120 crystals, r²SCAN's static permittivity was typically 4% off below 20, and 21% above. Our DFT code gives the electrons' response and force constants. A repeat uses VASP. Our own scripts take slopes where runs give only forces or Berry phases, impose symmetry and sum rules, find the modes, and apply Gonze and Lee's formulas.", "caveats": ["In the real crystal, the H of each of the shortest hydrogen bonds lies in one of two places at random. Here it lies midway between them."]}, "notes": ["Our DFT code calculated the response to a field and the vibrations at Γ by perturbation theory in r²SCANh, for the relaxed crystal. The force constants come from a coarser k-mesh than usual, and are corrected by the change that r²SCAN shows between the two."], "caution": "Some of these results are doubtful; see the notes after them.", "values": {"electronic_permittivity": 2.4, "static_permittivity": null, "refractive_index": 1.551, "birefringence": 0.082, "lowest_optical_vibration_at_Γ_in_cm⁻¹": -773, "highest_vibration_at_Γ_without_the_longitudinal_shift_in_cm⁻¹": 3327, "highest_vibration_at_Γ_with_the_longitudinal_shift_in_cm⁻¹": 3373}, "structure": {"cell": {"a": 7.564, "c": 7.804}, "sites": [["N", "4a", 0, 0, 0], ["H", "8d", 0.3455, 0.25, 0.125], ["H", "16e", 0.0196, 0.6104, 0.3242], ["As", "4b", 0, 0, 0.5], ["O", "16e", 0.0917, 0.6598, 0.8712]], "relaxed_in": "r²SCANh", "starting_structure": "a calculated one from the Materials Project"}, "notes_on_the_results": {"notes": ["Electronic permittivity ε∞, with the ions held: 2.49 in the plane of a and b and 2.24 along c, with a mean of 2.40. Well below the gap and above the vibrations, the mean gives a refractive index of 1.551, and the birefringence is 0.082, with the lower index for a field along c.", "Born charges in e, as means over directions: N −0.72, H1 +1.08 (principal values +0.19, +0.20 and +2.85), H2 +0.52 (principal values +0.22, +0.30 and +1.03), As +3.17, O −1.67 (principal values −2.58, −1.53 and −0.90).", "The static permittivity is too unsure to count as a result. A vibration at Γ is imaginary, at 773i cm⁻¹, so in r²SCANh the crystal would distort, unless zero-point motion or heat holds it. The ions' response holds only at a minimum. Moving the atoms along the vibration at 773i cm⁻¹ would lower the space group to Cc or C2, or further, depending on how its components are combined. From the electrons and the real vibrations alone, the static permittivity would be 8.14 in the plane of a and b and 4.47 along c, with a mean of 6.92.", "Optical vibrations at Γ, without the longitudinal shift, run from 773i to 3327 cm⁻¹, and number 69. Other imaginary ones lie at 770i cm⁻¹. The lowest one's kinetic energy is 77% H and 12% O, and the highest one's 91% H. With the field that a long polar wave brings, the highest frequency in any direction is 3373 cm⁻¹.", "By site, the lowest vibration's kinetic energy is 76% H1 and 12% O."], "on_the_method": {"caveats": ["The static permittivity is too unsure to count as a result. A vibration at Γ is imaginary, at 773i cm⁻¹, so in r²SCANh the crystal would distort, unless zero-point motion or heat holds it.", "Other imaginary ones lie at 770i cm⁻¹."]}}, "run_times": {"this_calculation": ["Our DFT code, r²SCANh DFPT Γ-point phonons with their ground state (24 atoms, 3×3×3 k-mesh): 9.1 min on 16 vCPUs (AMD EPYC).", "Our DFT code, r²SCAN DFPT Γ-point phonons with their ground state, 2 runs (24 atoms): 53 s (3×3×3 k-mesh) and 88 s (45 k-points) on 16 vCPUs (AMD EPYC).", "Our DFT code, r²SCANh single point (24 atoms, 16 k-points): 10 s on 16 vCPUs (AMD EPYC).", "Our DFT code, r²SCANh DFPT permittivity and Born charges with their ground state (24 atoms, 16 k-points): 2.0 min on 16 vCPUs (AMD EPYC).", "Together these used 3.6 vCPU-hours."]}}